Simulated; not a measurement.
{"material": "Bi(0001) on TaN-ended TaN(11−21) (ε-TaN structure)", "family": "metal films on conducting carbides and nitrides", "design": {"metal": "Bi(0001)", "substrate": "epsilon-TaN(11-21):TaN"}, "interface": "Bi(0001) on TaN-ended TaN(11−21) (ε-TaN structure)", "metal_structure": "α-arsenic", "model": "A clean film on a clean face, at 0 K. It is strained to a common cell with at least six of its atoms to a layer, and never to a smaller one or a multiple of that, even where the two lattices match, so it usually meets the face at many different sites. The work of adhesion is the work to part them, or twice the metal's surface energy if that is less. The contact angle follows from it by the Young–Dupré equation.", "method": "r²SCAN+rVV10 with PAW at 450 eV, in the DFT code. The learned potential PET-MAD searched for the face's reconstruction and the film's placing, and DFT relaxed the lowest that it found, with the ceramic's lower half held and the film's outer layers rigid. There is no dipole correction. Each material's crystal and surface energy, and an insulator's band edges, were calculated once beforehand, and aren't among this design's timed runs.", "check_against_measurements": {"summary": "The work of adhesion was compared with published wetting, mostly read at second hand (Samsonov 1980, Xiao 1996, Nicholas 1998, Frage 2002, and others). Nearly all is of liquid drops, whose works were divided by 0.78, the median ratio of the liquids' measured tensions to the calculated surface energies. Only six pairs on these crystals were scored, too few for a verdict. Changes between Ag, Cu, Co and Ni on TiN were 0.89 J/m² off, against 1.68 for predicting none. The one change of substrate was 2.7 J/m² off, against a single doubtful angle for Co on ZrN, so the least change is supported only for a change of metal. On TiN and TiC, Ag, Cu, Co and Sn came out 0.5 to 1.2 J/m² too high. Pairs that reacted in the laboratory or were disputed were left out, though some are allowed here, such as Co on TiC. The angle was not scored, and the height is unchecked. Those six are all on the rock salt structure. Two that were found later, Cu on Mo₂C and Ag on Ti₂SnC, were missed by 0.1 and 0.2 J/m². The second was calculated to wet fully, so its value is just twice silver's surface energy. The other structures are unchecked, as are films of Sb, Bi and compounds.", "properties": {"work of adhesion": {"bar": "missed, with an error in a change of 1.30 J/m² where at most 0.45 was allowed, on 4 independent changes where 8 were needed", "least_change_taken_as_resolved": "1.5 J/m²"}}}, "warnings": ["This face's ending names its highest atoms, or an ionic crystal's highest cation, which needn't make up its whole outer plane.", "To fit the cell, the film is strained by over 7% in one direction, far more than a thick film would hold. The work to part is that strained film's, while the metal's surface energy, which sets the contact angle and caps the work of adhesion, is the unstrained one.", "There is no spin–orbit coupling, which weakens the bonds of metallic bismuth, and lowers the conduction edge of a compound of lead or bismuth."], "caution": "Some of these results are doubtful; see the notes after them.", "work_of_adhesion_J_per_m2": 0.62, "work_to_part_J_per_m2": 1.64, "work_to_part_before_sides_relax_J_per_m2": 2.44, "work_to_part_by_PET_MAD_J_per_m2": 1.12, "given_back_as_sides_relax_J_per_m2": {"film": 0.55, "ceramic": 0.26}, "contact_angle_degrees": 0, "metal_surface_energy_J_per_m2": 0.31, "ceramic_surface_energy_mean_of_both_faces_J_per_m2": 3.29, "first_layer_above_highest_ceramic_atom_angstrom": 1.97, "first_layer_to_nearest_ceramic_atom": {"Bi–Ta": {"least_angstrom": 2.97, "mean_angstrom": 3.06, "film_atoms": 6, "film_atoms_near_the_least": 6, "near_means_within_angstrom": 0.35}, "Bi–N": {"least_angstrom": 2.46, "mean_angstrom": 3.01, "film_atoms": 6, "film_atoms_near_the_least": 3, "near_means_within_angstrom": 0.35}}, "in_the_top_angstrom_of_a_cell_of_the_bare_face": "3 N and 3 Ta", "area_angstrom2": 105.0, "film_principal_strains": [0.0947, -0.0967], "angle_as_laid_between_film_shortest_in_plane_bond_and_face_shortest_repeat_degrees": 11.5, "k_mesh": [3, 2, 1], "crystals": ["TaN is indexed in P-62m, with a = 5.189 Å, c = 2.904 Å, as DFT relaxed it. It started from the Crystallography Open Database's entry 2106407, which PET-MAD relaxed first.", "Bi is indexed in R-3m, with a = 4.521 Å, c = 12.034 Å, as DFT relaxed it. It started from the Crystallography Open Database's entry 9009658, which PET-MAD relaxed first."], "structure_relaxed_by_PET_MAD": {"cell_angstrom": [[-6.792, 5.886, 0.0], [-4.255, -11.772, 0.0], [0.0, 0.0, 32.058]], "elements": ["Ta", "Ta", "Ta", "N", "N", "N", "N", "N", "N", "N", "N", "N", "Ta", "Ta", "Ta", "Ta", "Ta", "Ta", "Ta", "Ta", "Ta", "N", "N", "N", "N", "N", "N", "N", "N", "N", "Ta", "Ta", "Ta", "Ta", "Ta", "Ta", "Ta", "Ta", "Ta", "N", "N", "N", "N", "N", "N", "N", "N", "N", "Ta", "Ta", "Ta", "Ta", "Ta", "Ta", "Ta", "Ta", "Ta", "N", "N", "N", "N", "N", "N", "N", "N", "N", "Ta", "Ta", "Ta", "Ta", "Ta", "Ta", "Ta", "Ta", "Ta", "N", "N", "N", "N", "N", "N", "N", "N", "N", "Ta", "Ta", "Ta", "Ta", "Ta", "Ta", "Bi", "Bi", "Bi", "Bi", "Bi", "Bi", "Bi", "Bi", "Bi", "Bi", "Bi", "Bi", "Bi", "Bi", "Bi", "Bi", "Bi", "Bi", "Bi", "Bi", "Bi", "Bi", "Bi", "Bi", "Bi", "Bi", "Bi", "Bi", "Bi", "Bi", "Bi", "Bi", "Bi", "Bi", "Bi", "Bi"], "positions_angstrom": [[-0.923, -1.424, 6.257], [-6.024, -7.31, 6.257], [-6.869, -1.424, 6.257], [-3.84, -4.206, 6.33], [-4.685, 1.68, 6.33], [-9.786, -4.206, 6.33], [-6.83, -3.151, 5.5], [-7.675, 2.735, 5.5], [-5.984, -9.037, 5.5], [-8.225, 0.062, 6.574], [-2.278, 0.062, 6.574], [-7.379, -5.824, 6.574], [-6.685, 1.657, 6.729], [-4.994, -10.115, 6.729], [-5.839, -4.229, 6.729], [-4.308, -0.184, 6.825], [-9.409, -6.07, 6.825], [-3.463, -6.07, 6.825], [-2.861, -3.234, 7.735], [-3.707, 2.652, 7.735], [-8.808, -3.234, 7.735], [-0.042, -0.076, 8.11], [-5.143, -5.962, 8.11], [-5.989, -0.076, 8.11], [-7.876, 1.968, 8.535], [-6.184, -9.804, 8.535], [-7.03, -3.918, 8.535], [-3.717, -1.565, 8.486], [-8.818, -7.451, 8.486], [-2.871, -7.451, 8.486], [-6.625, 3.783, 8.735], [-4.934, -7.989, 8.735], [-5.779, -2.103, 8.735], [-2.097, -0.14, 8.731], [-7.198, -6.026, 8.731], [-8.044, -0.14, 8.731], [-4.255, -4.91, 9.685], [-5.101, 0.976, 9.685], [-10.202, -4.91, 9.685], [-1.436, -1.652, 10.143], [-6.542, -7.542, 10.141], [-7.385, -1.653, 10.149], [-2.498, -5.53, 10.454], [-3.336, 0.36, 10.444], [-8.441, -5.528, 10.455], [-5.112, -3.273, 10.456], [-5.956, 2.621, 10.454], [-4.264, -9.153, 10.465], [-3.518, -1.806, 10.661], [-8.623, -7.687, 10.668], [-9.47, -1.802, 10.673], [-8.076, 2.141, 10.672], [-6.38, -9.632, 10.672], [-7.228, -3.749, 10.676], [-0.557, -0.64, 11.67], [-5.664, -6.538, 11.67], [-6.509, -0.643, 11.679], [-2.83, -3.266, 12.144], [-3.681, 2.615, 12.14], [-8.784, -3.275, 12.139], [-4.717, -1.33, 12.338], [-5.568, 4.57, 12.374], [-3.89, -7.195, 12.39], [-7.439, 1.026, 12.367], [-1.476, 1.024, 12.375], [-6.569, -4.882, 12.385], [-4.955, -3.463, 12.604], [-5.805, 2.429, 12.601], [-4.111, -9.339, 12.626], [-2.716, -5.4, 12.615], [-3.562, 0.49, 12.594], [-8.661, -5.401, 12.621], [-1.917, -2.209, 13.666], [-7.035, -8.118, 13.667], [-7.877, -2.227, 13.649], [-4.346, -5.019, 14.014], [-5.237, 0.821, 13.935], [-10.319, -5.043, 14.016], [-6.925, 2.935, 14.32], [-5.26, -8.81, 14.324], [-6.125, -2.944, 14.321], [-2.911, -0.548, 14.316], [-7.979, -6.462, 14.322], [-8.825, -0.593, 14.34], [-4.963, -1.19, 14.462], [-5.804, 4.713, 14.538], [-4.072, -7.07, 14.551], [-7.258, 0.797, 14.499], [-1.311, 0.812, 14.536], [-6.421, -5.047, 14.533], [-8.45, -9.68, 16.0], [-12.14, -7.084, 16.896], [-11.789, -10.862, 17.524], [-13.462, -15.573, 15.99], [-14.36, -9.643, 15.773], [-16.897, -12.6, 17.047], [-9.222, -7.02, 17.486], [-12.512, -4.157, 17.447], [-13.976, -8.667, 18.96], [-13.947, -13.017, 17.815], [-9.444, -12.957, 17.404], [-17.716, -9.712, 17.861], [-7.302, -7.128, 20.934], [-10.698, -4.185, 20.934], [-10.984, -9.09, 20.934], [-11.27, -13.995, 20.934], [-14.38, -6.147, 20.934], [-14.666, -11.052, 20.934], [-8.625, -9.417, 22.547], [-12.021, -6.474, 22.547], [-12.307, -11.379, 22.547], [-12.594, -16.284, 22.547], [-15.703, -8.436, 22.547], [-15.99, -13.341, 22.547], [-9.661, -6.801, 24.945], [-13.057, -3.858, 24.945], [-13.344, -8.763, 24.945], [-13.63, -13.668, 24.945], [-9.948, -11.706, 24.945], [-17.026, -10.725, 24.945], [-7.302, -7.128, 26.558], [-10.698, -4.185, 26.558], [-10.984, -9.09, 26.558], [-11.27, -13.995, 26.558], [-14.38, -6.147, 26.558], [-14.666, -11.052, 26.558]]}, "structure_relaxed_by_DFT": {"cell_angstrom": [[-6.792, 5.886, 0.0], [-4.255, -11.772, 0.0], [0.0, 0.0, 32.058]], "elements": ["Ta", "Ta", "Ta", "N", "N", "N", "N", "N", "N", "N", "N", "N", "Ta", "Ta", "Ta", "Ta", "Ta", "Ta", "Ta", "Ta", "Ta", "N", "N", "N", "N", "N", "N", "N", "N", "N", "Ta", "Ta", "Ta", "Ta", "Ta", "Ta", "Ta", "Ta", "Ta", "N", "N", "N", "N", "N", "N", "N", "N", "N", "Ta", "Ta", "Ta", "Ta", "Ta", "Ta", "Ta", "Ta", "Ta", "N", "N", "N", "N", "N", "N", "N", "N", "N", "Ta", "Ta", "Ta", "Ta", "Ta", "Ta", "Ta", "Ta", "Ta", "N", "N", "N", "N", "N", "N", "N", "N", "N", "Ta", "Ta", "Ta", "Ta", "Ta", "Ta", "Bi", "Bi", "Bi", "Bi", "Bi", "Bi", "Bi", "Bi", "Bi", "Bi", "Bi", "Bi", "Bi", "Bi", "Bi", "Bi", "Bi", "Bi", "Bi", "Bi", "Bi", "Bi", "Bi", "Bi", "Bi", "Bi", "Bi", "Bi", "Bi", "Bi", "Bi", "Bi", "Bi", "Bi", "Bi", "Bi"], "positions_angstrom": [[-0.923, -1.424, 6.257], [-6.024, -7.31, 6.257], [-6.869, -1.424, 6.257], [-3.84, -4.206, 6.33], [-4.685, 1.68, 6.33], [-9.786, -4.206, 6.33], [-6.83, -3.151, 5.5], [-7.675, 2.735, 5.5], [-5.984, -9.037, 5.5], [-8.225, 0.062, 6.574], [-2.278, 0.062, 6.574], [-7.379, -5.824, 6.574], [-6.685, 1.657, 6.729], [-4.994, -10.115, 6.729], [-5.839, -4.229, 6.729], [-4.308, -0.184, 6.825], [-9.409, -6.07, 6.825], [-3.463, -6.07, 6.825], [-2.861, -3.234, 7.735], [-3.707, 2.652, 7.735], [-8.808, -3.234, 7.735], [-0.042, -0.076, 8.11], [-5.143, -5.962, 8.11], [-5.989, -0.076, 8.11], [-7.876, 1.968, 8.535], [-6.184, -9.804, 8.535], [-7.03, -3.918, 8.535], [-3.717, -1.565, 8.486], [-8.818, -7.451, 8.486], [-2.871, -7.451, 8.486], [-6.625, 3.783, 8.735], [-4.934, -7.989, 8.735], [-5.779, -2.103, 8.735], [-2.097, -0.14, 8.731], [-7.198, -6.026, 8.731], [-8.044, -0.14, 8.731], [-4.255, -4.91, 9.685], [-5.101, 0.976, 9.685], [-10.202, -4.91, 9.685], [-1.445, -1.665, 10.119], [-6.552, -7.554, 10.112], [-7.401, -1.672, 10.104], [-2.489, -5.541, 10.456], [-3.328, 0.343, 10.448], [-8.434, -5.541, 10.458], [-5.122, -3.265, 10.467], [-5.969, 2.627, 10.466], [-4.278, -9.15, 10.468], [-3.522, -1.813, 10.657], [-8.627, -7.691, 10.664], [-9.473, -1.808, 10.662], [-8.085, 2.132, 10.665], [-6.389, -9.642, 10.666], [-7.236, -3.756, 10.668], [-0.554, -0.646, 11.651], [-5.664, -6.538, 11.641], [-6.508, -0.65, 11.625], [-2.849, -3.297, 12.117], [-3.697, 2.59, 12.108], [-8.812, -3.312, 12.097], [-4.722, -1.33, 12.342], [-5.557, 4.567, 12.374], [-3.883, -7.204, 12.37], [-7.432, 1.021, 12.36], [-1.478, 1.027, 12.364], [-6.577, -4.868, 12.377], [-4.963, -3.465, 12.589], [-5.811, 2.426, 12.586], [-4.126, -9.353, 12.599], [-2.717, -5.405, 12.594], [-3.562, 0.48, 12.579], [-8.664, -5.41, 12.607], [-1.912, -2.202, 13.635], [-7.043, -8.117, 13.612], [-7.881, -2.235, 13.588], [-4.348, -5.02, 13.951], [-5.205, 0.857, 13.885], [-10.331, -5.05, 13.946], [-6.901, 2.946, 14.292], [-5.242, -8.792, 14.281], [-6.097, -2.915, 14.274], [-2.897, -0.518, 14.287], [-7.948, -6.418, 14.299], [-8.807, -0.56, 14.291], [-4.98, -1.158, 14.451], [-5.766, 4.706, 14.527], [-4.059, -7.078, 14.489], [-7.221, 0.78, 14.478], [-1.326, 0.853, 14.517], [-6.413, -5.034, 14.515], [-8.441, -9.607, 16.03], [-12.08, -7.055, 16.826], [-11.716, -10.875, 17.512], [-13.556, -15.481, 15.926], [-14.354, -9.628, 15.782], [-16.755, -12.676, 17.029], [-9.168, -6.969, 17.531], [-12.549, -4.156, 17.522], [-13.8, -8.696, 18.857], [-13.819, -13.059, 17.949], [-9.415, -13.076, 17.414], [-17.783, -9.822, 17.654], [-7.263, -7.12, 20.712], [-10.659, -4.177, 20.712], [-10.945, -9.082, 20.712], [-11.232, -13.987, 20.712], [-14.341, -6.139, 20.712], [-14.628, -11.044, 20.712], [-8.586, -9.409, 22.324], [-11.982, -6.466, 22.324], [-12.268, -11.371, 22.324], [-12.555, -16.276, 22.324], [-15.664, -8.428, 22.324], [-15.951, -13.333, 22.324], [-9.622, -6.793, 24.723], [-13.018, -3.85, 24.723], [-13.305, -8.755, 24.723], [-13.591, -13.66, 24.723], [-9.909, -11.698, 24.723], [-16.987, -10.717, 24.723], [-7.263, -7.12, 26.336], [-10.659, -4.177, 26.336], [-10.945, -9.082, 26.336], [-11.232, -13.987, 26.336], [-14.341, -6.139, 26.336], [-14.628, -11.044, 26.336]]}, "work_of_adhesion_is_capped": "The calculated work to part is larger than the metal's own work of cohesion, so the work of adhesion is the latter. The work to part is the interface's, and a margin of under about 0.1 J/m² doesn't settle which would break first.", "notes_on_the_results": {"warnings": ["The first layer's atoms have moved sideways against one another by 1.1 Å in rms, so that layer has turned or rearranged under the rest of the film, and the results are for that structure. In PET-MAD this placing takes 1.12 J/m² to part, against a median of 1.02 for all 16."]}, "run_times": ["search of a film's placings with PET-MAD (126 atoms): 126 s on 16 vCPUs (AMD EPYC).", "r²SCAN+rVV10 relaxation of a slab, 6 runs (36 to 126 atoms): 60 to 560 s each on 16 vCPUs (AMD EPYC, Intel Xeon)."]}